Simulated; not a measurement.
{"formula": "CsTl2LaBr6", "space_group": "R3", "property": "spin–orbit splittings at the band edges", "method": {"name": "r²SCAN with spin–orbit coupling", "program": "dft", "known_error": "In our tests on 11 semiconductors with no atom heavier than tellurium, r²SCAN's split-off energies were typically 5% under the measured ones (in Carrier and Wei, arXiv:cond-mat/0403409), while its gaps are usually too narrow, and its spin splittings have had only one test against measurement (Sakano et al., arXiv:1205.3005)."}, "notes": ["The bands, and so the gap, were made self-consistent with spin–orbit coupling, with no atom moved.", "Coordinates of k are in the reciprocal axes of the conventional cell.", "The remaining notes are on the crystal's structure and ground state.", "Without spin–orbit coupling, the gap in r²SCAN+rVV10 of a halide of Tl or Pb is typically about 10% too narrow.", "With spin–orbit coupling a gap in r²SCAN+rVV10 is usually too narrow, so it needn't be nearer the real one than the gap without."], "caution": "The crystal's structure or ground state is in some doubt; see the notes after the results.", "values": {"r²SCAN_gap_without_the_coupling_eV": 3.74, "r²SCAN_gap_with_the_coupling_eV": 3.57, "valence_top_at": "near k = (0, 0, 0.13)", "conduction_bottom_at": "near k = (0.42, −0.25, 1.29)", "valence_spin_splitting_meV": 9, "valence_spin_splitting_coefficient_α_eV_Å": 0.14, "conduction_spin_splitting_meV": 74}, "structure": {"cell": {"a": 8.372, "c": 20.338}, "sites": [["Cs", "3a", 0, 0, 0], ["Tl", "3a", 0, 0, 0.2158], ["Tl", "3a", 0, 0, 0.7398], ["La", "3a", 0, 0, 0.5276], ["Br", "9b", 0.0543, 0.7056, 0.1198], ["Br", "9b", 0.0905, 0.3781, 0.2893]], "relaxed_in": "r²SCAN+rVV10", "starting_structure": "a calculated one from the Alexandria database"}, "ground_state": {"method": "r²SCAN+rVV10", "program": "dft", "energy_above_hull_meV_per_atom": 84, "magnetic_order": "none"}, "notes_on_the_results": {"notes": ["Without the coupling, neither edge is a threefold level that lies clear of the other bands, so no split-off energy is given.", "Spins at the valence edge: the band's two branches lie 8.9 meV apart. The edge lies 0.039 Å⁻¹ from Γ, where time reversal makes them meet, and 1.2 meV higher than the band there. Near Γ they part by 2αk, with a linear coefficient α of 0.14 eV Å across [0 0 1] and 0.11 along it. The spins mix Rashba's pattern with a radial one. Their component along any one axis makes up at most 37% of their squared length, with each direction of k weighted by its splitting squared. Rashba's pattern makes up 37% of the spins' squared length, with the same weights.", "Spins at the conduction edge: the band's two branches lie 74 meV apart. The edge is a valley away from the k-points at which time reversal makes them meet, so it has no linear coefficient. Of such points the band comes nearest to the edge at the zone-boundary point k = (0, 0.5, 1), 42 meV higher, near which its branches part by 2αk, with α of 0.27 eV Å roughly along [3 3 −1], 0.16 roughly along [1 −1 0], and next to nothing at right angles to both.", "The remaining notes are on the crystal's structure and ground state.", "The crystal's relaxation moved far from the starting structure."]}, "run_times": {"this_property": ["r²SCAN single point, 2 runs (10 atoms): 13 s (3×3×3 k-mesh) and 16 s (98 k-points) on 4 vCPUs (Intel Xeon).", "r²SCAN single point with band energies, 2 runs (10 atoms, 3×3×3 k-mesh): 23 s (bands at 18 k-points) and 28 s (bands at 44 k-points) on 4 vCPUs (Intel Xeon).", "r²SCAN+SOC single point with band energies (10 atoms, 3×3×3 k-mesh, with a search for the band edges over many further k-points): 19 s on 16 vCPUs (AMD EPYC).", "Together these used 10 vCPU-minutes."]}}